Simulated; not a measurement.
{"formula": "WS2", "space_group": "P-6m2", "property": "point defect", "of": {"defect": "W vacancy", "site": ["W", "2h", "1/3", "2/3", 0.3233]}, "method": {"name": "r²SCAN+rVV10 supercell at one k-point, searched from several starting structures in PBEsol, corrected for its size, and set against HSE06's band edges", "program": "VASP 6.6.1, with our DFT code for the band edges and the permittivity, and pydefect 0.10.1 for the correction"}, "notes": ["Charges from +2 to −4 were calculated, in a supercell of 81 atoms whose images lie 9.5 Å apart. There, at one mean-value k-point, away from Γ, VASP relaxed 46 defect structures with PBEsol, and then, with r²SCAN+rVV10, the best at each charge that the defect held. A relaxation stops, often at its first step in the second functional, once it is predicted to gain under 4 meV more in the first or 8 meV in the second, and that gain is counted. One that runs out of steps may have up to 50 meV left. The size correction (after Kumagai and Oba) uses a static permittivity of 4.8 to 12.9 by axis. Of two sites it is on the one that is lowest at a charge of −4, by 0.17 eV in PBEsol. Its other charges were started only there, and on another site its levels may differ.", "The remaining notes are on the crystal's structure and ground state.", "The gap in r²SCAN+rVV10 is typically 20 to 30% too narrow, by our tests."], "caution": "Some of these results are doubtful; see the notes after them.", "values": {"host_band_gap_eV": 1.68, "stable_charges": [0, -1, -2], "further_charges_may_be_stable": true, "transition_levels": [{"charges": "0/-1", "above_valence_band_eV": 0.46, "below_conduction_band_eV": 1.22}, {"charges": "-1/-2", "above_valence_band_eV": 1.02, "below_conduction_band_eV": 0.66}], "formation_energy_with_fermi_level_at_valence_band_top_eV": {"+1": 4.25, "0": 4.15, "-1": 4.61, "-2": 5.63}, "formation_energy_with_fermi_level_in_mid_gap_eV": 3.77, "growth_for_these_energies": {"favours_the_defect": "most", "chemical_potentials_from_elements_at_0_K_eV": {"W": -2.73}, "in_equilibrium_with": ["elemental S"]}, "opposite_growth": {"chemical_potentials_from_elements_at_0_K_eV": {"W": 0.0}, "in_equilibrium_with": ["elemental W"], "adds_to_formation_energy_eV": 2.73}, "capture_of_a_carrier": {"charge_before": -2, "captures": "hole", "zero_phonon_line_eV": 1.02, "relaxation_energy_eV": 0.07, "mean_phonon_energy_meV": null, "huang_rhys_factor": null, "classical_barrier_to_nonradiative_capture_eV": null, "emission_peak_if_radiative_eV": 0.95, "emission_width_at_300_K_eV": 0.14}}, "structure": {"cell": {"a": 3.169, "c": 19.319}, "sites": [["W", "1a", 0, 0, 0], ["W", "2h", "1/3", "2/3", 0.3233], ["S", "2g", 0, 0, 0.2424], ["S", "2g", 0, 0, 0.4042], ["S", "2h", "1/3", "2/3", 0.0809]], "relaxed_in": "r²SCAN+rVV10", "starting_structure": "a calculated one from the Alexandria database"}, "ground_state": {"method": "r²SCAN+rVV10", "program": "our DFT code", "energy_above_hull_meV_per_atom": 8, "magnetic_order": "none"}, "notes_on_the_results": {"notes": ["Aligned by the mean electrostatic potential, HSE06's valence-band top lies 0.23 eV below r²SCAN+rVV10's, and its conduction-band bottom 0.21 eV above r²SCAN+rVV10's, whose gap is 1.24 eV with the supercell's settings. These values leave out spin–orbit coupling, which narrows the ground state's gap by 0.07 eV. Unless it is said below, a deep level stays put while those edges move, so its depth changes by that edge's shift.", "No positive state was found to be stable in the gap (though the crossing (+1/0) lies only 0.11 eV inside the valence band).", "At a charge of −2, with two unpaired electrons and 77% of the atoms' spin on six W, its 6 nearest S (at first 2.41 Å away) move by under 0.05 Å on average. At a charge of −1, with one unpaired electron and 75% of the atoms' spin on four W, its 6 nearest S (at first 2.41 Å away) move by up to 0.1 Å outwards and 0.1 Å inwards. At a charge of 0, its 6 nearest S (at first 2.41 Å away) move about 0.05 Å outwards.", "At a charge of −2 the defect can capture a hole from the valence-band top, which frees 1.02 eV. The atoms then move, by 2.2 amu^½ Å in mass-weighted distance, and give 0.07 eV to phonons, so the emission peaks at 0.95 eV. They relax too little within the cell for the phonons' energy to be told from noise, but by a classical estimate the band is 0.14 eV wide at half its height at 300 K. As it came, that energy is 27 meV, for a Huang–Rhys factor of 2.6, which is only for information. The two states' parabolas cross 3.3 eV up, which is the classical barrier to capture without light. Any error in HSE06's gap passes into these energies. With so little relaxation the barrier can't be told from noise either. In our tests in GaN, this method's emission peaks were 0.15 to 0.9 eV too low.", "At a charge of −2 or above, the vacancy's holes can bond the anions around it in many ways. So further starting structures brought those anions together, or moved one towards the empty site. The most promising new structures, if any, were also relaxed in r²SCAN+rVV10, and count where it finds them clearly lower. A still lower one isn't ruled out. The spin isn't settled, since with two unpaired electrons the charge of 0 lies only about 0.03 eV higher than with none; and with three unpaired electrons the charge of −1 lies only about 0.09 eV higher than with one; and with no unpaired electrons the charge of −2 lies only about 0.02 eV higher than with two.", "These further numbers aren't settled. A state at a charge of −3 isn't counted, since some of the charge is in a band. If it is counted, then by r²SCAN+rVV10's own states, at +1, 0, −1, −2 and −3, (−2/−3) lies 0.52 eV below the conduction-band bottom. A carrier in a wide orbital is counted from its band edge there, and moves with it from r²SCAN to HSE06. The energy of so spread an electron depends on the cell. At its one k-point, the perfect crystal's lowest empty level lies 0.37 eV above the conduction-band bottom.", "A separate search, for the crystal's doping limits, found this defect lower, with a formation energy at the valence-band top of 6.49 eV at a charge of −3 and 7.41 eV at −4, though perhaps on another site. So a stable charge or a level may be missing or wrong here.", "At a charge of +1, where it isn't stable, the last carriers may be the band's own, which only so small a cell holds near the defect. Each charge's spin was chosen at a k-point that splits degenerate levels, and in PBEsol unless another came close there, so a higher one may be the true one.", "The remaining notes are on the crystal's structure and ground state.", "The crystal lies 8 meV per atom above another structure of this formula, a measured one (COD 9012191) in space group P6_3/mmc."], "on_the_method": {"known_error": "This sort of defect wasn't checked systematically, but donors' levels deeper than 0.1 eV were 0.4 eV from measured ones on average, and anion vacancies' 0.6 eV; formation energies were 0.5 eV off for Schottky and Frenkel pairs, nearly all in halides, and a like calculation of neutral oxygen vacancies was 0.8 eV off."}}, "run_times": {"this_property": ["Our DFT code, r²SCAN single point, 2 runs (9 atoms): 6 s (98 k-points) and 12 s (288 k-points) on 4 vCPUs (AMD EPYC).", "Our DFT code, r²SCAN single point with band energies, 3 runs (9 atoms, 98 k-points): from 6 s (bands at 8 k-points) to 14 s (bands at 67 k-points) on 4 vCPUs (AMD EPYC), summing to 29 s.", "Our DFT code, HSE06 single point with band energies (9 atoms, 162 k-points, bands at 2 k-points): 59 s on 16 vCPUs (Intel Xeon).", "Our DFT code, r²SCAN single point with band energies (9 atoms, 162 k-points, bands at 4 k-points): 9 s on 4 vCPUs (Intel Xeon).", "Our DFT code, r²SCAN DFPT Γ-point phonons, permittivity and Born charges with their ground state (9 atoms, 162 k-points, further k-points of its own for the field's response): 32 s on 16 vCPUs (Intel Xeon).", "pydefect, finite-size charge corrections, 42 runs: 2 to 3 s each on 4 vCPUs (Intel Xeon), summing to 86 s.", "Its runs, timed or not, include those on the perfect crystal, and any on an element, but not those behind its hull of competing phases."]}}